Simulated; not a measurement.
{"formula": "SrYSi4N7", "space_group": "P6_3mc", "property": "Seebeck coefficient against doping and temperature", "of": {"carriers": "electrons"}, "method": {"name": "Boltzmann equation at a constant relaxation time, on r²SCAN's bands with spin–orbit coupling", "program": "The DFT code and BoltzTraP2 26.3.1", "known_error": "In our only tests with gaps over 1 eV in r²SCAN, on three oxides and TiCoSb, whose gaps reach 2.2 eV, it fell short of all 14 measured coefficients, typically by a third. Our checks add no k-points between the lines that a note describes, so a value can occasionally be off by several times what they show, above all where many bands cross near an edge, as in a supercell."}, "notes": ["Each mass is that of one parabolic band with as many electrons and the same conductivity or Seebeck coefficient.", "The values without an axis are for grains of all orientations side by side.", "While one sign of carrier conducts, the coefficient depends on how the relaxation time changes with energy, and not on its length. The second set of values has scattering in proportion to the density of states, which in doped crystals missed measurements by more, nearly always falling short, and sometimes had the wrong sign.", "Doping only moves the Fermi level in the static crystal's bands, which is crude at 10²¹ per cm³. Phonon drag and polarons are left out, and whether the crystal can be so doped or so heated isn't calculated.", "The remaining notes are on the crystal's structure and ground state.", "The gap in r²SCAN is typically 20 to 30% too narrow, by our tests."], "caution": "Some of these results are doubtful; see the notes after them.", "values": {"net_doping_per_cm3": [1e+18, 1e+19, 1e+20, 1e+21], "seebeck_coefficient_microvolt_per_K": {"300 K": [-397, -208, -74, -34], "600 K": [-505, -311, -153, -67], "900 K": [-588, -392, -218, -100]}, "seebeck_coefficient_with_scattering_by_density_of_states_microvolt_per_K": {"300 K": [-348, -162, -27, -11], "600 K": [-433, -239, -69, -18], "900 K": [-490, -294, -115, -26]}, "seebeck_coefficient_by_axis_microvolt_per_K": {"a": {"300 K": [-397, -208, -73, -34], "600 K": [-504, -310, -150, -71], "900 K": [-586, -390, -216, -108]}, "c": {"300 K": [-397, -208, -77, -32], "600 K": [-510, -316, -161, -58], "900 K": [-592, -397, -221, -81]}}, "conductivity_over_relaxation_time_1e18_per_ohm_m_s": {"300 K": [0.058, 0.57, 5.1, 41], "600 K": [0.054, 0.53, 4.9, 40], "900 K": [0.049, 0.49, 4.7, 38]}, "conductivity_over_relaxation_time_by_axis_1e18_per_ohm_m_s": {"a": {"300 K": [0.064, 0.63, 5.6, 43], "600 K": [0.059, 0.58, 5.4, 42], "900 K": [0.053, 0.53, 5.0, 41]}, "c": {"300 K": [0.046, 0.46, 4.1, 38], "600 K": [0.043, 0.43, 4.1, 36], "900 K": [0.041, 0.41, 3.9, 32]}}, "fermi_level_above_the_conduction_band_bottom_eV": {"300 K": [-0.05, 0.02, 0.15, 0.43], "600 K": [-0.17, -0.04, 0.12, 0.42], "900 K": [-0.31, -0.13, 0.08, 0.4]}, "conductivity_mass_in_electron_masses": {"300 K": [0.49, 0.49, 0.55, 0.68], "600 K": [0.53, 0.53, 0.57, 0.71], "900 K": [0.57, 0.58, 0.6, 0.74]}, "seebeck_mass_in_electron_masses": {"300 K": [0.47, 0.48, 0.55, 1.1], "600 K": [0.55, 0.56, 0.68, 1.1], "900 K": [0.69, 0.7, 0.8, 1.2]}, "highest_power_factor_over_relaxation_time_1e10_W_per_m_K2_s": {"300 K": 5.5, "600 K": 19, "900 K": 38}, "doping_at_that_power_factor_per_cm3": {"300 K": 5e+20, "600 K": 6e+20, "900 K": 1e+21}, "seebeck_coefficient_at_that_power_factor_microvolt_per_K": {"300 K": -50, "600 K": -85, "900 K": -100}, "with_a_coefficient_of_at_least_100_microvolt_per_K": {"highest_power_factor_over_relaxation_time_1e10_W_per_m_K2_s": {"300 K": 2.8, "600 K": 18}, "doping_at_that_power_factor_per_cm3": {"300 K": 3e+19, "600 K": 4e+20}, "seebeck_coefficient_at_that_power_factor_microvolt_per_K": {"300 K": -125, "600 K": -101}}, "gap_of_these_bands_eV": 3.44}, "structure": {"cell": {"a": 6.017, "c": 9.812}, "sites": [["Sr", "2b", "1/3", "2/3", 0], ["Y", "2b", "1/3", "2/3", 0.3696], ["Si", "2a", 0, 0, 0.4463], ["Si", "6c", 0.1738, 0.8262, 0.6791], ["N", "2a", 0, 0, 0.2556], ["N", "6c", 0.1527, 0.8473, 0.5065], ["N", "6c", 0.4882, 0.5118, 0.7309]], "relaxed_in": "r²SCAN", "starting_structure": "a calculated one from the Materials Project"}, "ground_state": {"method": "r²SCAN", "program": "dft", "energy_above_hull_meV_per_atom": 0, "magnetic_order": "none"}, "notes_on_the_results": {"notes": ["The bands have a gap of 3.44 eV, against a gap of 3.43 eV without spin–orbit coupling.", "Within 0.3 eV of their bottom, the conduction bands have minima at Γ (one valley) and at Γ (one valley, shared by 2 bands, 0.20 eV higher).", "The sums count the calculated bands' states within 1.2 eV of the band edges, with BoltzTraP2's limit on the Fermi function's argument (fd._FD_XMAX) set to 60. For the second set, our script finds the mean squared velocity at each energy in bins of 0.005 meV, on up to eight randomly shifted k-meshes.", "BoltzTraP2 interpolated the bands from 171 k-points that symmetry leaves distinct, and misses further points near the edges by about 1 meV. The crystal's lattice planes lie up to 9.8 Å apart, so each k-point near a band edge was put on a line of 16 across the zone, at right angles to those planes. As a check, the sums were repeated with lines of half as many, and with a Fourier series that is smoother from one line to the next, each time with other random shifts. That changes the given tables of Seebeck coefficients and conductivities by 2% or less, with a coefficient's size taken as at least 86 μV/K and at most 500.", "The highest power factor is sought among the dopings of 10¹⁷ to 10²¹ per cm³ that give the coefficient the carriers' own sign, and leave the Fermi level within 0.5 eV of the gap. At 900 K it is still rising at one of those limits. At 300 and 600 K its coefficient is under 100 μV/K in size, so the carriers' own conduction of heat would leave a poor thermoelectric."]}, "run_times": {"this_property": ["r²SCAN+SOC single point with band energies, 4 runs (26 atoms, 48 k-points): from 23 s (bands at 6 k-points) to 3.1 min (bands at 93 k-points) on 16 vCPUs, summing to 6.0 min.", "BoltzTraP2, band interpolation and Boltzmann transport, 3 runs (26 atoms, 32 bands): from 19 s to 28 s (both of those: 171 irreducible k-points) on 4 vCPUs (AMD EPYC), summing to 69 s.", "BoltzTraP2, band interpolation and search for valleys (26 atoms, 32 bands, 84 irreducible k-points): 3 s on 4 vCPUs (AMD EPYC).", "Together these used 1.7 vCPU-hours."]}}